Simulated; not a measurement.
{"formula": "BaCa2Cu2Ge2", "space_group": "R-3m", "property": "optical response and colour of a metal", "method": {"name": "r²SCAN", "program": "dft", "known_error": "In our tests on 21 metals, its reflectance near 633 nm missed the measured one by 4 percentage points in the median, but by 19 to 28 in copper, TiN and AuAl₂, and in an earlier test by 38 in VN."}, "notes": ["The spectrum is that of independent particles, without local fields or spin–orbit coupling. The free electrons' damping isn't calculated, but taken as 0.1 eV. The transitions between bands are smeared by 0.1 eV, and their lifetimes, which would smooth peaks and dips, are left out.", "A reflectance is a flat surface's at normal incidence, and the colour is that of its mirror reflection in daylight. They and ε are means over polarisations. The film is free-standing and has that mean ε, and the sunlight is AM1.5G. The sphere is far smaller than the wavelength, and a value for a range is a mean over photon energy. The dip is the lowest clear local minimum from 390 to 750 nm, and its place is only rough.", "r²SCAN puts the filled d bands of Cu too high, so any transitions from them begin too low, in a true metal by some tenths of an eV.", "The lowest plasmon is taken as the first energy at which ε₁ rises through zero with an ε₂ under 2, or under 5 if that zero is sharp. The strongest peak of energy loss can lie far higher. Over 8 eV ε₁ often grazes zero, so the plasmon can be many eV wide, and another zero could have counted. Its energy hasn't been tested against measurement."], "values": {"unscreened_plasma_energy_of_free_electrons_eV": 1.73, "least_unscreened_plasma_energy_over_polarisations_eV": 1.54, "polarisation_of_plasmon_and_onset": "across c", "lowest_plasmon_eV": 11.67, "interband_onset_eV": null, "reflectance_percent": {"450 nm": 50, "550 nm": 45, "633 nm": 46, "650 nm": 46}, "permittivity_at_633_nm": {"ε1": 13, "ε2": 17}, "dip_in_reflectance": {"wavelength_nm": 390, "reflectance_percent": 39}, "interband_ε2": {"0.5 eV": 5.5, "0.75 eV": 7.2, "1 eV": 7.5, "1.25 eV": 5.3, "1.5 eV": 4.7, "2 eV": 17, "3 eV": 11, "5 eV": 5.8}, "colour_CIELAB": {"L*": 74, "a*": 0, "b*": -3, "C*": 3}, "sunlight_absorbed_by_an_opaque_piece_percent": 59, "daylight_through_a_10_nm_film_percent": 26, "width_of_hyperbolic_range_eV": 0.0, "absorption_of_a_small_sphere_in_water_um2_per_um3": {"400 to 700 nm": 13, "700 to 1350 nm": 2.8}, "mean_interband_ε2_from_800_to_2500_nm": 6.2}, "structure": {"cell": {"a": 4.502, "c": 29.456}, "sites": [["Ba", "3a", 0, 0, 0], ["Ca", "6c", 0, 0, 0.1277], ["Cu", "6c", 0, 0, 0.4139], ["Ge", "6c", 0, 0, 0.2506]], "relaxed_in": "r²SCAN", "starting_structure": "a calculated one from the Alexandria database"}, "ground_state": {"method": "r²SCAN", "program": "dft", "energy_above_hull_meV_per_atom": 60, "magnetic_order": "none"}, "notes_on_the_results": {"notes": ["The free electrons' plasma energy is 1.73 eV (1.8 across c and 1.5 along c). The plasmon is given for light polarised across c, where the crystal conducts best. That polarisation's ε₁ first rises through zero at 0.48 eV, but with an ε₂ of 11 that is too damped to count as a plasmon. The lowest zero that is sharp, or has little loss, is the plasmon at 11.67 eV.", "Up to 8 eV, the mean ε₂ of the transitions between bands has local peaks of 8.4 at 0.9 eV and 19 at 2.4 eV. For light polarised across c, the ε₂ of the transitions between bands is already over 1 at 0.3 eV, the lowest energy that is looked at, so no onset is given. A clear window, in which it stays under 1 just above the plasmon, is looked for only where the plasmon lies under 5 eV.", "At 633 nm, by axis, ε is 11 + 23i across c and 15 + 5.3i along c. Depending on the polarisation, it reflects 51% across c and 37% along c, a contrast of 14 points.", "The absorption of a small sphere of it in water has no strong, clear peak between 0.5 and 5 eV, but rises to 76 μm² per μm³ by 5 eV. The sphere's plasmon needs ε₁ near −3.5 and a small ε₂.", "From 2.54 eV to 3.01 eV, ε₁ is negative for one polarisation and positive for another, and that is the widest of several such stretches. But to count as hyperbolic it has to be larger in size than ε₂ in both, and no such range is 0.05 eV wide. Within that stretch it comes nearest at 2.76 eV, where ε is −2.6 + 13i across c and 8.0 + 18i along c."]}, "run_times": {"this_property": ["r²SCAN single point with independent-particle optics (7 atoms, 432 k-points, 113 bands, k·p interpolation between the k-points): 65 s on 4 vCPUs (AMD EPYC)."]}}